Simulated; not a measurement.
{"material": "amorphous Y₂O₃ on GaN", "family": "amorphous insulators on GaN and silicon carbide", "design": {"channel": "GaN", "host": "Y", "guest": null, "share": 0.1, "nitrogen": 0}, "what": "one periodic stack of amorphous Y₂O₃ and GaN(0001), with two interfaces", "formula": "Ga120Y42H18N120O72", "method": "Quenched from the melt with the learned potential PET-MAD, and partly relaxed in r²SCAN with the channel's inner planes held. The barriers use this stack's line-up, HSE06 edges for the channel, and dielectric-dependent PBE0 edges for the vibrating glass. The channel is two mirrored halves, whose backs are capped with hydrogen and face each other across a gap.", "check_against_measurements": {"summary": "Barriers for holes were compared with 18 photoemission values from three groups, mostly of simple oxides on GaN. A change of insulator within one group's values was 0.63 eV off, against 1.03 eV for predicting no change, but among the metal oxides alone it was hardly better than predicting no change. Barriers for electrons failed the same check (1.6 eV off, no better than no change), and oxynitrides, the interface's own dipole and the other properties are unchecked.", "properties": {"barrier for holes": {"bar": "missed, with an error in a change of 0.63 eV, where 0.5 was allowed and predicting no change gives 1.03", "least_change_taken_as_resolved": "0.65 eV"}}, "failed": {"barrier for electrons": "an error in a change of 1.63 eV, against a bar of 0.50 and 1.60 for predicting no change"}}, "caveats": ["The hybrid's gaps of these glasses can miss those of real films by about 2 eV either way. Silica's is 9.9 eV against a measured 8.9 (Afanas'ev and Stesmans, 2000), and MgO's barriers on GaN are 2.3 eV for holes and 0.1 for electrons, against a measured 1.2 and 2.8 (Supardan and colleagues, 2019)."], "caution": "Some of these results are doubtful; see the notes after them.", "quench_ps": 13.8, "barriers_ev": {"electrons": 1.975, "holes": 0.332}, "r2scan_gap_at_one_k_point_ev": 1.918, "largest_force_left_ev_angstrom": 0.051, "structure_from_learned_potential": {"lattice_angstrom": [[9.567, 5.524, 0.0], [-9.567, 5.524, 0.0], [0.0, 0.0, 48.595]], "sites_fractional": [["Ga", 0.9983, 0.4951, 0.5766], ["Ga", 0.168, 0.8335, 0.5745], ["Ga", 0.9968, 0.9929, 0.5796], ["Ga", 0.1675, 0.3322, 0.5786], ["Ga", 0.3306, 0.6658, 0.5778], ["Ga", 0.3326, 0.1697, 0.5776], ["Ga", 0.5015, 0.5008, 0.5798], ["Ga", 0.6676, 0.835, 0.5804], ["Ga", 0.4982, 0.0028, 0.5777], ["Ga", 0.6642, 0.3346, 0.5791], ["Ga", 0.8361, 0.6679, 0.5685], ["Ga", 0.8338, 0.1649, 0.5779], ["N", 0.1646, 0.6632, 0.5634], ["N", 0.3342, 0.0034, 0.5635], ["N", 0.1614, 0.1623, 0.5652], ["N", 0.3362, 0.5006, 0.5651], ["N", 0.5008, 0.8342, 0.5655], ["N", 0.5006, 0.337, 0.5645], ["N", 0.6671, 0.6685, 0.5653], ["N", 0.8316, 0.9973, 0.5651], ["N", 0.668, 0.1693, 0.5651], ["N", 0.8315, 0.4977, 0.5637], ["N", 0.0016, 0.8342, 0.5621], ["N", 0.9998, 0.3297, 0.564], ["Ga", 0.1668, 0.6658, 0.5236], ["Ga", 0.3345, 0.0016, 0.5237], ["Ga", 0.1657, 0.1661, 0.5248], ["Ga", 0.3334, 0.4997, 0.5247], ["Ga", 0.5002, 0.8337, 0.5248], ["Ga", 0.5001, 0.334, 0.5245], ["Ga", 0.6636, 0.6669, 0.5237], ["Ga", 0.8331, 0.9995, 0.5248], ["Ga", 0.6671, 0.1669, 0.5246], ["Ga", 0.8329, 0.497, 0.523], ["Ga", 0.0022, 0.8362, 0.5223], ["Ga", 0.0002, 0.332, 0.5241], ["N", 0.0, 0.5, 0.5108], ["N", 0.1667, 0.8333, 0.5108], ["N", 0.0, 0.0, 0.5108], ["N", 0.1667, 0.3333, 0.5108], ["N", 0.3333, 0.6667, 0.5108], ["N", 0.3333, 0.1667, 0.5108], ["N", 0.5, 0.5, 0.5108], ["N", 0.6667, 0.8333, 0.5108], ["N", 0.5, 0.0, 0.5108], ["N", 0.6667, 0.3333, 0.5108], ["N", 0.8333, 0.6667, 0.5108], ["N", 0.8333, 0.1667, 0.5108], ["Ga", 0.0, 0.5, 0.4705], ["Ga", 0.1667, 0.8333, 0.4705], ["Ga", 0.0, 0.0, 0.4705], ["Ga", 0.1667, 0.3333, 0.4705], ["Ga", 0.3333, 0.6667, 0.4705], ["Ga", 0.3333, 0.1667, 0.4705], ["Ga", 0.5, 0.5, 0.4705], ["Ga", 0.6667, 0.8333, 0.4705], ["Ga", 0.5, 0.0, 0.4705], ["Ga", 0.6667, 0.3333, 0.4705], ["Ga", 0.8333, 0.6667, 0.4705], ["Ga", 0.8333, 0.1667, 0.4705], ["N", 0.1667, 0.6667, 0.4573], ["N", 0.3333, 1.0, 0.4573], ["N", 0.1667, 0.1667, 0.4573], ["N", 0.3333, 0.5, 0.4573], ["N", 0.5, 0.8333, 0.4573], ["N", 0.5, 0.3333, 0.4573], ["N", 0.6667, 0.6667, 0.4573], ["N", 0.8333, 1.0, 0.4573], ["N", 0.6667, 0.1667, 0.4573], ["N", 0.8333, 0.5, 0.4573], ["N", 0.0, 0.8333, 0.4573], ["N", 1.0, 0.3333, 0.4573], ["Ga", 0.1667, 0.6667, 0.417], ["Ga", 0.3333, 1.0, 0.417], ["Ga", 0.1667, 0.1667, 0.417], ["Ga", 0.3333, 0.5, 0.417], ["Ga", 0.5, 0.8333, 0.417], ["Ga", 0.5, 0.3333, 0.417], ["Ga", 0.6667, 0.6667, 0.417], ["Ga", 0.8333, 1.0, 0.417], ["Ga", 0.6667, 0.1667, 0.417], ["Ga", 0.8333, 0.5, 0.417], ["Ga", 0.0, 0.8333, 0.417], ["Ga", 1.0, 0.3333, 0.417], ["N", 0.0, 0.5, 0.4039], ["N", 0.1667, 0.8333, 0.4039], ["N", 0.0, 0.0, 0.4039], ["N", 0.1667, 0.3333, 0.4039], ["N", 0.3333, 0.6667, 0.4039], ["N", 0.3333, 0.1667, 0.4039], ["N", 0.5, 0.5, 0.4039], ["N", 0.6667, 0.8333, 0.4039], ["N", 0.5, 0.0, 0.4039], ["N", 0.6667, 0.3333, 0.4039], ["N", 0.8333, 0.6667, 0.4039], ["N", 0.8333, 0.1667, 0.4039], ["Ga", 0.0, 0.5, 0.3636], ["Ga", 0.1667, 0.8333, 0.3636], ["Ga", 0.0, 0.0, 0.3636], ["Ga", 0.1667, 0.3333, 0.3636], ["Ga", 0.3333, 0.6667, 0.3636], ["Ga", 0.3333, 0.1667, 0.3636], ["Ga", 0.5, 0.5, 0.3636], ["Ga", 0.6667, 0.8333, 0.3636], ["Ga", 0.5, 0.0, 0.3636], ["Ga", 0.6667, 0.3333, 0.3636], ["Ga", 0.8333, 0.6667, 0.3636], ["Ga", 0.8333, 0.1667, 0.3636], ["N", 0.1667, 0.6667, 0.3504], ["N", 0.3333, 1.0, 0.3504], ["N", 0.1667, 0.1667, 0.3504], ["N", 0.3333, 0.5, 0.3504], ["N", 0.5, 0.8333, 0.3504], ["N", 0.5, 0.3333, 0.3504], ["N", 0.6667, 0.6667, 0.3504], ["N", 0.8333, 1.0, 0.3504], ["N", 0.6667, 0.1667, 0.3504], ["N", 0.8333, 0.5, 0.3504], ["N", 0.0, 0.8333, 0.3504], ["N", 1.0, 0.3333, 0.3504], ["H", 0.3333, 1.0, 0.3294], ["H", 0.1667, 0.1667, 0.3294], ["H", 0.3333, 0.5, 0.3294], ["H", 0.5, 0.8333, 0.3294], ["H", 0.6667, 0.6667, 0.3294], ["H", 0.6667, 0.1667, 0.3294], ["H", 0.8333, 0.5, 0.3294], ["H", 0.0, 0.8333, 0.3294], ["H", 1.0, 0.3333, 0.3294], ["Ga", 0.0026, 0.4984, 0.999], ["Ga", 0.1759, 0.8417, 0.9965], ["Ga", 0.0025, 0.002, 0.0065], ["Ga", 0.1671, 0.3333, 0.9993], ["Ga", 0.336, 0.6685, 0.0065], ["Ga", 0.3404, 0.1689, 0.9995], ["Ga", 0.5061, 0.5071, 0.9981], ["Ga", 0.6705, 0.8339, 0.9982], ["Ga", 0.5047, 0.0019, 0.9981], ["Ga", 0.6688, 0.3354, 0.0068], ["Ga", 0.833, 0.671, 0.9993], ["Ga", 0.8404, 0.173, 0.9993], ["N", 0.168, 0.6707, 0.0122], ["N", 0.3385, 0.0016, 0.0128], ["N", 0.172, 0.1685, 0.0133], ["N", 0.3359, 0.5004, 0.013], ["N", 0.5043, 0.8359, 0.0131], ["N", 0.5031, 0.3393, 0.0136], ["N", 0.6688, 0.6695, 0.0136], ["N", 0.8352, 0.0028, 0.0135], ["N", 0.67, 0.168, 0.0134], ["N", 0.8376, 0.5041, 0.0129], ["N", 0.0059, 0.835, 0.0126], ["N", 0.0048, 0.3371, 0.014], ["Ga", 0.1654, 0.6675, 0.0534], ["Ga", 0.3338, 0.9997, 0.0527], ["Ga", 0.1687, 0.1682, 0.054], ["Ga", 0.3339, 0.4987, 0.0538], ["Ga", 0.5024, 0.8354, 0.0537], ["Ga", 0.499, 0.3344, 0.054], ["Ga", 0.6666, 0.6669, 0.0531], ["Ga", 0.832, 0.0001, 0.0539], ["Ga", 0.6669, 0.1652, 0.0539], ["Ga", 0.8354, 0.502, 0.0538], ["Ga", 0.0012, 0.8321, 0.0535], ["Ga", 0.0006, 0.3338, 0.0534], ["N", 0.0, 0.5, 0.0666], ["N", 0.1667, 0.8333, 0.0666], ["N", 0.0, 0.0, 0.0666], ["N", 0.1667, 0.3333, 0.0666], ["N", 0.3333, 0.6667, 0.0666], ["N", 0.3333, 0.1667, 0.0666], ["N", 0.5, 0.5, 0.0666], ["N", 0.6667, 0.8333, 0.0666], ["N", 0.5, 0.0, 0.0666], ["N", 0.6667, 0.3333, 0.0666], ["N", 0.8333, 0.6667, 0.0666], ["N", 0.8333, 0.1667, 0.0666], ["Ga", 0.0, 0.5, 0.1069], ["Ga", 0.1667, 0.8333, 0.1069], ["Ga", 0.0, 0.0, 0.1069], ["Ga", 0.1667, 0.3333, 0.1069], ["Ga", 0.3333, 0.6667, 0.1069], ["Ga", 0.3333, 0.1667, 0.1069], ["Ga", 0.5, 0.5, 0.1069], ["Ga", 0.6667, 0.8333, 0.1069], ["Ga", 0.5, 0.0, 0.1069], ["Ga", 0.6667, 0.3333, 0.1069], ["Ga", 0.8333, 0.6667, 0.1069], ["Ga", 0.8333, 0.1667, 0.1069], ["N", 0.1667, 0.6667, 0.1201], ["N", 0.3333, 1.0, 0.1201], ["N", 0.1667, 0.1667, 0.1201], ["N", 0.3333, 0.5, 0.1201], ["N", 0.5, 0.8333, 0.1201], ["N", 0.5, 0.3333, 0.1201], ["N", 0.6667, 0.6667, 0.1201], ["N", 0.8333, 1.0, 0.1201], ["N", 0.6667, 0.1667, 0.1201], ["N", 0.8333, 0.5, 0.1201], ["N", 0.0, 0.8333, 0.1201], ["N", 1.0, 0.3333, 0.1201], ["Ga", 0.1667, 0.6667, 0.1603], ["Ga", 0.3333, 1.0, 0.1603], ["Ga", 0.1667, 0.1667, 0.1603], ["Ga", 0.3333, 0.5, 0.1603], ["Ga", 0.5, 0.8333, 0.1603], ["Ga", 0.5, 0.3333, 0.1603], ["Ga", 0.6667, 0.6667, 0.1603], ["Ga", 0.8333, 1.0, 0.1603], ["Ga", 0.6667, 0.1667, 0.1603], ["Ga", 0.8333, 0.5, 0.1603], ["Ga", 0.0, 0.8333, 0.1603], ["Ga", 1.0, 0.3333, 0.1603], ["N", 0.0, 0.5, 0.1735], ["N", 0.1667, 0.8333, 0.1735], ["N", 0.0, 0.0, 0.1735], ["N", 0.1667, 0.3333, 0.1735], ["N", 0.3333, 0.6667, 0.1735], ["N", 0.3333, 0.1667, 0.1735], ["N", 0.5, 0.5, 0.1735], ["N", 0.6667, 0.8333, 0.1735], ["N", 0.5, 0.0, 0.1735], ["N", 0.6667, 0.3333, 0.1735], ["N", 0.8333, 0.6667, 0.1735], ["N", 0.8333, 0.1667, 0.1735], ["Ga", 0.0, 0.5, 0.2138], ["Ga", 0.1667, 0.8333, 0.2138], ["Ga", 0.0, 0.0, 0.2138], ["Ga", 0.1667, 0.3333, 0.2138], ["Ga", 0.3333, 0.6667, 0.2138], ["Ga", 0.3333, 0.1667, 0.2138], ["Ga", 0.5, 0.5, 0.2138], ["Ga", 0.6667, 0.8333, 0.2138], ["Ga", 0.5, 0.0, 0.2138], ["Ga", 0.6667, 0.3333, 0.2138], ["Ga", 0.8333, 0.6667, 0.2138], ["Ga", 0.8333, 0.1667, 0.2138], ["N", 0.1667, 0.6667, 0.227], ["N", 0.3333, 1.0, 0.227], ["N", 0.1667, 0.1667, 0.227], ["N", 0.3333, 0.5, 0.227], ["N", 0.5, 0.8333, 0.227], ["N", 0.5, 0.3333, 0.227], ["N", 0.6667, 0.6667, 0.227], ["N", 0.8333, 1.0, 0.227], ["N", 0.6667, 0.1667, 0.227], ["N", 0.8333, 0.5, 0.227], ["N", 0.0, 0.8333, 0.227], ["N", 1.0, 0.3333, 0.227], ["H", 0.3333, 1.0, 0.2479], ["H", 0.1667, 0.1667, 0.2479], ["H", 0.3333, 0.5, 0.2479], ["H", 0.5, 0.8333, 0.2479], ["H", 0.6667, 0.6667, 0.2479], ["H", 0.6667, 0.1667, 0.2479], ["H", 0.8333, 0.5, 0.2479], ["H", 0.0, 0.8333, 0.2479], ["H", 1.0, 0.3333, 0.2479], ["Y", 0.9326, 0.4205, 0.8165], ["O", 0.4824, 0.1484, 0.6641], ["O", 0.6185, 0.1768, 0.9106], ["O", 0.158, 0.8324, 0.6116], ["O", 0.3473, 0.3446, 0.8274], ["Y", 0.8608, 0.1954, 0.7078], ["Y", 0.5617, 0.0599, 0.8707], ["O", 0.1841, 0.8481, 0.9587], ["O", 0.4918, 0.0247, 0.8267], ["O", 0.3358, 0.3541, 0.6705], ["O", 0.8163, 0.5939, 0.9087], ["O", 0.1703, 0.6089, 0.7982], ["Y", 0.1299, 0.3709, 0.759], ["O", 0.4981, 0.226, 0.8624], ["O", 0.2418, 0.8622, 0.7696], ["Y", 0.4605, 0.2202, 0.8185], ["Y", 0.2776, 0.0006, 0.6395], ["O", 0.3578, 0.1823, 0.7215], ["O", 0.7572, 0.2278, 0.7993], ["O", 0.1528, 0.1696, 0.7728], ["O", 0.6813, 0.8402, 0.9616], ["O", 0.4491, 0.6861, 0.6725], ["Y", 0.7075, 0.0217, 0.9355], ["Y", 0.5028, 0.4305, 0.7411], ["O", 0.7107, 0.478, 0.7327], ["Y", 0.8517, 0.9917, 0.644], ["O", 0.057, 0.2123, 0.7268], ["Y", 0.1817, 0.1864, 0.694], ["O", 0.0731, 0.5953, 0.9035], ["O", 0.9343, 0.6624, 0.66], ["O", 0.1495, 0.9994, 0.6738], ["Y", 0.3832, 0.0372, 0.9332], ["Y", 0.4701, 0.0625, 0.7048], ["Y", 0.006, 0.3312, 0.6418], ["O", 0.2266, 0.4138, 0.9088], ["Y", 0.7324, 0.3263, 0.7603], ["O", 0.0038, 0.4984, 0.9616], ["Y", 0.9629, 0.6577, 0.8722], ["O", 0.0401, 0.661, 0.7114], ["O", 0.562, 0.6553, 0.7319], ["Y", 0.2732, 0.6792, 0.8843], ["O", 0.491, 0.0111, 0.6157], ["Y", 0.2632, 0.0667, 0.7601], ["O", 0.7136, 0.8567, 0.9072], ["O", 0.9886, 0.1676, 0.6711], ["Y", 0.0692, 0.6435, 0.758], ["O", 0.4466, 0.8531, 0.719], ["O", 0.1187, 0.1526, 0.8623], ["Y", 0.8182, 0.4798, 0.6944], ["Y", 0.4318, 0.7106, 0.7563], ["Y", 0.2948, 0.838, 0.812], ["O", 0.8323, 0.1551, 0.6167], ["Y", 0.998, 0.8236, 0.6951], ["O", 0.4768, 0.7874, 0.7993], ["Y", 0.7507, 0.6611, 0.6421], ["O", 0.3638, 0.4869, 0.7697], ["O", 0.497, 0.2657, 0.7732], ["O", 0.9365, 0.3693, 0.7413], ["O", 0.3375, 0.1831, 0.615], ["O", 0.5142, 0.4558, 0.9031], ["Y", 0.344, 0.336, 0.9365], ["O", 0.8837, 0.0123, 0.7989], ["Y", 0.3227, 0.3687, 0.8731], ["Y", 0.4904, 0.335, 0.6449], ["Y", 0.6714, 0.1821, 0.6409], ["O", 0.1801, 0.7594, 0.8533], ["Y", 0.317, 0.5268, 0.8133], ["O", 0.8355, 0.6785, 0.9623], ["Y", 0.1071, 0.1586, 0.8166], ["O", 0.3824, 0.9064, 0.8954], ["O", 0.8554, 0.1842, 0.9628], ["O", 0.2926, 0.8326, 0.6642], ["Y", 0.6568, 0.3779, 0.8911], ["O", 0.0541, 0.9298, 0.7357], ["O", 0.3338, 0.5644, 0.8573], ["O", 0.6617, 0.9982, 0.6674], ["O", 0.1557, 0.5184, 0.6643], ["O", 0.5214, 0.0034, 0.9613], ["O", 0.8371, 0.3196, 0.6711], ["Y", 0.1078, 0.6604, 0.6378], ["O", 0.731, 0.0263, 0.854], ["Y", 0.9981, 0.6632, 0.9395], ["O", 0.1739, 0.3484, 0.616], ["Y", 0.6765, 0.6706, 0.931], ["O", 0.3199, 0.6693, 0.6157], ["Y", 0.2568, 0.6758, 0.6974], ["O", 0.2217, 0.5857, 0.7392], ["O", 0.8256, 0.4533, 0.8546], ["Y", 0.2114, 0.0158, 0.8692], ["O", 0.6655, 0.1997, 0.7205], ["O", 0.8866, 0.5191, 0.7842], ["O", 0.8993, 0.154, 0.9095], ["O", 0.5079, 0.5143, 0.961], ["O", 0.803, 0.8176, 0.6748], ["Y", 0.6836, 0.0069, 0.811], ["Y", 0.0306, 0.3433, 0.9324], ["O", 0.091, 0.3452, 0.8071], ["Y", 0.8854, 0.0038, 0.8803], ["O", 0.3671, 0.183, 0.9629], ["Y", 0.6292, 0.819, 0.7011], ["O", 0.661, 0.3434, 0.6167], ["O", 0.5227, 0.5187, 0.6184], ["O", 0.9605, 0.9357, 0.6153], ["O", 0.981, 0.4782, 0.6138], ["O", 0.7724, 0.9895, 0.7285], ["O", 0.2455, 0.0426, 0.8193], ["O", 0.9967, 0.87, 0.8779], ["Y", 0.3374, 0.5101, 0.6431], ["O", 0.6586, 0.4945, 0.6702], ["Y", 0.4859, 0.842, 0.6404], ["Y", 0.9393, 0.0162, 0.7551], ["O", 0.1701, 0.3231, 0.9625], ["O", 0.6613, 0.8232, 0.6189], ["O", 0.2976, 0.147, 0.9068]]}, "structure_after_r2scan": {"lattice_angstrom": [[9.567, 5.524, 0.0], [-9.567, 5.524, 0.0], [0.0, 0.0, 48.595]], "sites_fractional": [["Ga", 0.9974, 0.4949, 0.5765], ["Ga", 0.167, 0.833, 0.5745], ["Ga", 0.9947, 0.9922, 0.5793], ["Ga", 0.1658, 0.3318, 0.5785], ["Ga", 0.3292, 0.6654, 0.5778], ["Ga", 0.3309, 0.1687, 0.5773], ["Ga", 0.4995, 0.4998, 0.5796], ["Ga", 0.6657, 0.8343, 0.5803], ["Ga", 0.497, 0.0023, 0.5775], ["Ga", 0.6625, 0.3342, 0.5789], ["Ga", 0.8356, 0.6683, 0.5689], ["Ga", 0.8324, 0.1644, 0.5779], ["N", 0.1637, 0.663, 0.5632], ["N", 0.3331, 0.0028, 0.5633], ["N", 0.1601, 0.1622, 0.565], ["N", 0.3348, 0.5003, 0.565], ["N", 0.4994, 0.8338, 0.5653], ["N", 0.4989, 0.3362, 0.5643], ["N", 0.6659, 0.6678, 0.5651], ["N", 0.83, 0.997, 0.5649], ["N", 0.6669, 0.1691, 0.5649], ["N", 0.8304, 0.4977, 0.5637], ["N", 0.0011, 0.8342, 0.562], ["N", 0.9984, 0.3293, 0.5639], ["Ga", 0.1668, 0.6658, 0.5237], ["Ga", 0.3344, 0.0015, 0.5238], ["Ga", 0.1654, 0.1661, 0.5248], ["Ga", 0.3333, 0.4997, 0.5248], ["Ga", 0.5001, 0.8336, 0.5249], ["Ga", 0.4998, 0.3339, 0.5245], ["Ga", 0.6636, 0.667, 0.5239], ["Ga", 0.8329, 0.9996, 0.5249], ["Ga", 0.667, 0.1669, 0.5247], ["Ga", 0.8328, 0.4973, 0.5232], ["Ga", 0.0021, 0.8361, 0.5225], ["Ga", 0.0, 0.3319, 0.5242], ["N", 0.0, 0.5, 0.5108], ["N", 0.1667, 0.8333, 0.5108], ["N", 0.0, 0.0, 0.5108], ["N", 0.1667, 0.3333, 0.5108], ["N", 0.3333, 0.6667, 0.5108], ["N", 0.3333, 0.1667, 0.5108], ["N", 0.5, 0.5, 0.5108], ["N", 0.6667, 0.8333, 0.5108], ["N", 0.5, 0.0, 0.5108], ["N", 0.6667, 0.3333, 0.5108], ["N", 0.8333, 0.6667, 0.5108], ["N", 0.8333, 0.1667, 0.5108], ["Ga", 0.0, 0.5, 0.4705], ["Ga", 0.1667, 0.8333, 0.4705], ["Ga", 0.0, 0.0, 0.4705], ["Ga", 0.1667, 0.3333, 0.4705], ["Ga", 0.3333, 0.6667, 0.4705], ["Ga", 0.3333, 0.1667, 0.4705], ["Ga", 0.5, 0.5, 0.4705], ["Ga", 0.6667, 0.8333, 0.4705], ["Ga", 0.5, 0.0, 0.4705], ["Ga", 0.6667, 0.3333, 0.4705], ["Ga", 0.8333, 0.6667, 0.4705], ["Ga", 0.8333, 0.1667, 0.4705], ["N", 0.1667, 0.6667, 0.4573], ["N", 0.3333, 1.0, 0.4573], ["N", 0.1667, 0.1667, 0.4573], ["N", 0.3333, 0.5, 0.4573], ["N", 0.5, 0.8333, 0.4573], ["N", 0.5, 0.3333, 0.4573], ["N", 0.6667, 0.6667, 0.4573], ["N", 0.8333, 1.0, 0.4573], ["N", 0.6667, 0.1667, 0.4573], ["N", 0.8333, 0.5, 0.4573], ["N", 0.0, 0.8333, 0.4573], ["N", 1.0, 0.3333, 0.4573], ["Ga", 0.1667, 0.6667, 0.417], ["Ga", 0.3333, 1.0, 0.417], ["Ga", 0.1667, 0.1667, 0.417], ["Ga", 0.3333, 0.5, 0.417], ["Ga", 0.5, 0.8333, 0.417], ["Ga", 0.5, 0.3333, 0.417], ["Ga", 0.6667, 0.6667, 0.417], ["Ga", 0.8333, 1.0, 0.417], ["Ga", 0.6667, 0.1667, 0.417], ["Ga", 0.8333, 0.5, 0.417], ["Ga", 0.0, 0.8333, 0.417], ["Ga", 1.0, 0.3333, 0.417], ["N", 0.0, 0.5, 0.4039], ["N", 0.1667, 0.8333, 0.4039], ["N", 0.0, 0.0, 0.4039], ["N", 0.1667, 0.3333, 0.4039], ["N", 0.3333, 0.6667, 0.4039], ["N", 0.3333, 0.1667, 0.4039], ["N", 0.5, 0.5, 0.4039], ["N", 0.6667, 0.8333, 0.4039], ["N", 0.5, 0.0, 0.4039], ["N", 0.6667, 0.3333, 0.4039], ["N", 0.8333, 0.6667, 0.4039], ["N", 0.8333, 0.1667, 0.4039], ["Ga", 0.0, 0.5, 0.3636], ["Ga", 0.1667, 0.8333, 0.3636], ["Ga", 0.0, 0.0, 0.3636], ["Ga", 0.1667, 0.3333, 0.3636], ["Ga", 0.3333, 0.6667, 0.3636], ["Ga", 0.3333, 0.1667, 0.3636], ["Ga", 0.5, 0.5, 0.3636], ["Ga", 0.6667, 0.8333, 0.3636], ["Ga", 0.5, 0.0, 0.3636], ["Ga", 0.6667, 0.3333, 0.3636], ["Ga", 0.8333, 0.6667, 0.3636], ["Ga", 0.8333, 0.1667, 0.3636], ["N", 0.1667, 0.6667, 0.3504], ["N", 0.3333, 1.0, 0.3504], ["N", 0.1667, 0.1667, 0.3504], ["N", 0.3333, 0.5, 0.3504], ["N", 0.5, 0.8333, 0.3504], ["N", 0.5, 0.3333, 0.3504], ["N", 0.6667, 0.6667, 0.3504], ["N", 0.8333, 1.0, 0.3504], ["N", 0.6667, 0.1667, 0.3504], ["N", 0.8333, 0.5, 0.3504], ["N", 0.0, 0.8333, 0.3504], ["N", 1.0, 0.3333, 0.3504], ["H", 0.3333, 1.0, 0.3294], ["H", 0.1667, 0.1667, 0.3294], ["H", 0.3333, 0.5, 0.3294], ["H", 0.5, 0.8333, 0.3294], ["H", 0.6667, 0.6667, 0.3294], ["H", 0.6667, 0.1667, 0.3294], ["H", 0.8333, 0.5, 0.3294], ["H", 0.0, 0.8333, 0.3294], ["H", 1.0, 0.3333, 0.3294], ["Ga", 0.0012, 0.496, 0.9985], ["Ga", 0.1742, 0.8398, 0.9963], ["Ga", 0.0015, 0.0006, 0.0061], ["Ga", 0.1659, 0.3308, 0.9993], ["Ga", 0.335, 0.6672, 0.0061], ["Ga", 0.3396, 0.167, 0.9991], ["Ga", 0.5045, 0.5049, 0.9978], ["Ga", 0.6688, 0.8313, 0.9981], ["Ga", 0.5028, 0.9997, 0.9977], ["Ga", 0.6675, 0.3339, 0.0062], ["Ga", 0.8311, 0.6689, 0.9991], ["Ga", 0.8386, 0.1702, 0.9991], ["N", 0.1668, 0.6687, 0.0122], ["N", 0.3374, 0.9998, 0.0127], ["N", 0.1715, 0.1664, 0.0134], ["N", 0.3345, 0.4989, 0.013], ["N", 0.5031, 0.8343, 0.0132], ["N", 0.5022, 0.3376, 0.0135], ["N", 0.6673, 0.6673, 0.0137], ["N", 0.8341, 0.0005, 0.0135], ["N", 0.6686, 0.1666, 0.0131], ["N", 0.8366, 0.5022, 0.0128], ["N", 0.0044, 0.8336, 0.0126], ["N", 0.0035, 0.3348, 0.0138], ["Ga", 0.1652, 0.6673, 0.0531], ["Ga", 0.3337, 0.9995, 0.0525], ["Ga", 0.1686, 0.1679, 0.0537], ["Ga", 0.3337, 0.4985, 0.0535], ["Ga", 0.5021, 0.8352, 0.0535], ["Ga", 0.499, 0.3343, 0.0537], ["Ga", 0.6664, 0.6667, 0.053], ["Ga", 0.8319, 0.9999, 0.0536], ["Ga", 0.6666, 0.165, 0.0535], ["Ga", 0.8351, 0.5017, 0.0535], ["Ga", 0.0009, 0.832, 0.0533], ["Ga", 0.0005, 0.3337, 0.0532], ["N", 0.0, 0.5, 0.0666], ["N", 0.1667, 0.8333, 0.0666], ["N", 0.0, 0.0, 0.0666], ["N", 0.1667, 0.3333, 0.0666], ["N", 0.3333, 0.6667, 0.0666], ["N", 0.3333, 0.1667, 0.0666], ["N", 0.5, 0.5, 0.0666], ["N", 0.6667, 0.8333, 0.0666], ["N", 0.5, 0.0, 0.0666], ["N", 0.6667, 0.3333, 0.0666], ["N", 0.8333, 0.6667, 0.0666], ["N", 0.8333, 0.1667, 0.0666], ["Ga", 0.0, 0.5, 0.1069], ["Ga", 0.1667, 0.8333, 0.1069], ["Ga", 0.0, 0.0, 0.1069], ["Ga", 0.1667, 0.3333, 0.1069], ["Ga", 0.3333, 0.6667, 0.1069], ["Ga", 0.3333, 0.1667, 0.1069], ["Ga", 0.5, 0.5, 0.1069], ["Ga", 0.6667, 0.8333, 0.1069], ["Ga", 0.5, 0.0, 0.1069], ["Ga", 0.6667, 0.3333, 0.1069], ["Ga", 0.8333, 0.6667, 0.1069], ["Ga", 0.8333, 0.1667, 0.1069], ["N", 0.1667, 0.6667, 0.1201], ["N", 0.3333, 1.0, 0.1201], ["N", 0.1667, 0.1667, 0.1201], ["N", 0.3333, 0.5, 0.1201], ["N", 0.5, 0.8333, 0.1201], ["N", 0.5, 0.3333, 0.1201], ["N", 0.6667, 0.6667, 0.1201], ["N", 0.8333, 1.0, 0.1201], ["N", 0.6667, 0.1667, 0.1201], ["N", 0.8333, 0.5, 0.1201], ["N", 0.0, 0.8333, 0.1201], ["N", 1.0, 0.3333, 0.1201], ["Ga", 0.1667, 0.6667, 0.1603], ["Ga", 0.3333, 1.0, 0.1603], ["Ga", 0.1667, 0.1667, 0.1603], ["Ga", 0.3333, 0.5, 0.1603], ["Ga", 0.5, 0.8333, 0.1603], ["Ga", 0.5, 0.3333, 0.1603], ["Ga", 0.6667, 0.6667, 0.1603], ["Ga", 0.8333, 1.0, 0.1603], ["Ga", 0.6667, 0.1667, 0.1603], ["Ga", 0.8333, 0.5, 0.1603], ["Ga", 0.0, 0.8333, 0.1603], ["Ga", 1.0, 0.3333, 0.1603], ["N", 0.0, 0.5, 0.1735], ["N", 0.1667, 0.8333, 0.1735], ["N", 0.0, 0.0, 0.1735], ["N", 0.1667, 0.3333, 0.1735], ["N", 0.3333, 0.6667, 0.1735], ["N", 0.3333, 0.1667, 0.1735], ["N", 0.5, 0.5, 0.1735], ["N", 0.6667, 0.8333, 0.1735], ["N", 0.5, 0.0, 0.1735], ["N", 0.6667, 0.3333, 0.1735], ["N", 0.8333, 0.6667, 0.1735], ["N", 0.8333, 0.1667, 0.1735], ["Ga", 0.0, 0.5, 0.2138], ["Ga", 0.1667, 0.8333, 0.2138], ["Ga", 0.0, 0.0, 0.2138], ["Ga", 0.1667, 0.3333, 0.2138], ["Ga", 0.3333, 0.6667, 0.2138], ["Ga", 0.3333, 0.1667, 0.2138], ["Ga", 0.5, 0.5, 0.2138], ["Ga", 0.6667, 0.8333, 0.2138], ["Ga", 0.5, 0.0, 0.2138], ["Ga", 0.6667, 0.3333, 0.2138], ["Ga", 0.8333, 0.6667, 0.2138], ["Ga", 0.8333, 0.1667, 0.2138], ["N", 0.1667, 0.6667, 0.227], ["N", 0.3333, 1.0, 0.227], ["N", 0.1667, 0.1667, 0.227], ["N", 0.3333, 0.5, 0.227], ["N", 0.5, 0.8333, 0.227], ["N", 0.5, 0.3333, 0.227], ["N", 0.6667, 0.6667, 0.227], ["N", 0.8333, 1.0, 0.227], ["N", 0.6667, 0.1667, 0.227], ["N", 0.8333, 0.5, 0.227], ["N", 0.0, 0.8333, 0.227], ["N", 1.0, 0.3333, 0.227], ["H", 0.3333, 1.0, 0.2479], ["H", 0.1667, 0.1667, 0.2479], ["H", 0.3333, 0.5, 0.2479], ["H", 0.5, 0.8333, 0.2479], ["H", 0.6667, 0.6667, 0.2479], ["H", 0.6667, 0.1667, 0.2479], ["H", 0.8333, 0.5, 0.2479], ["H", 0.0, 0.8333, 0.2479], ["H", 1.0, 0.3333, 0.2479], ["Y", 0.9248, 0.4197, 0.8159], ["O", 0.4774, 0.1469, 0.6636], ["O", 0.6087, 0.1788, 0.9104], ["O", 0.1567, 0.8314, 0.6114], ["O", 0.3374, 0.3435, 0.827], ["Y", 0.8541, 0.1946, 0.7072], ["Y", 0.5575, 0.0633, 0.8701], ["O", 0.1788, 0.8442, 0.9587], ["O", 0.4833, 0.0242, 0.8267], ["O", 0.3273, 0.3497, 0.6699], ["O", 0.8111, 0.5913, 0.9086], ["O", 0.159, 0.6085, 0.7985], ["Y", 0.1205, 0.3697, 0.7586], ["O", 0.4922, 0.2289, 0.8618], ["O", 0.2323, 0.8605, 0.7689], ["Y", 0.4506, 0.22, 0.8181], ["Y", 0.2719, 0.0, 0.6395], ["O", 0.3521, 0.1814, 0.721], ["O", 0.7494, 0.2261, 0.7989], ["O", 0.1437, 0.1671, 0.7722], ["O", 0.6757, 0.8334, 0.9616], ["O", 0.4443, 0.6858, 0.6721], ["Y", 0.7001, 0.011, 0.9352], ["Y", 0.4941, 0.4293, 0.7413], ["O", 0.7008, 0.475, 0.7322], ["Y", 0.8479, 0.991, 0.6439], ["O", 0.0496, 0.2125, 0.7264], ["Y", 0.1743, 0.1836, 0.6942], ["O", 0.0727, 0.6045, 0.9029], ["O", 0.9272, 0.6618, 0.6593], ["O", 0.1411, 0.9984, 0.673], ["Y", 0.3835, 0.0365, 0.9322], ["Y", 0.463, 0.0611, 0.7044], ["Y", 0.0026, 0.3309, 0.6419], ["O", 0.2162, 0.3997, 0.9092], ["Y", 0.7237, 0.3243, 0.76], ["O", 0.0011, 0.4932, 0.9612], ["Y", 0.9569, 0.6588, 0.872], ["O", 0.0334, 0.661, 0.7108], ["O", 0.5521, 0.6533, 0.7316], ["Y", 0.2702, 0.6862, 0.8834], ["O", 0.4891, 0.0113, 0.6153], ["Y", 0.2568, 0.0669, 0.7597], ["O", 0.7093, 0.8503, 0.907], ["O", 0.9834, 0.1668, 0.6708], ["Y", 0.0595, 0.6406, 0.7575], ["O", 0.441, 0.8521, 0.7186], ["O", 0.11, 0.1497, 0.8617], ["Y", 0.8118, 0.4785, 0.6944], ["Y", 0.4234, 0.7097, 0.7561], ["Y", 0.2864, 0.8383, 0.8113], ["O", 0.8295, 0.1551, 0.6165], ["Y", 0.9897, 0.8227, 0.6944], ["O", 0.4665, 0.7874, 0.7989], ["Y", 0.742, 0.6592, 0.6421], ["O", 0.3539, 0.4865, 0.7696], ["O", 0.4888, 0.2653, 0.7729], ["O", 0.9284, 0.3704, 0.7406], ["O", 0.3338, 0.1812, 0.6145], ["O", 0.5068, 0.454, 0.9031], ["Y", 0.3386, 0.3289, 0.9359], ["O", 0.8746, 0.0124, 0.7983], ["Y", 0.3134, 0.3663, 0.8726], ["Y", 0.4844, 0.3328, 0.6448], ["Y", 0.6676, 0.1821, 0.6409], ["O", 0.1771, 0.7709, 0.8537], ["Y", 0.3066, 0.5257, 0.8131], ["O", 0.8309, 0.6728, 0.9623], ["Y", 0.0973, 0.1573, 0.8158], ["O", 0.3899, 0.9058, 0.8961], ["O", 0.8494, 0.1747, 0.9627], ["O", 0.2885, 0.833, 0.664], ["Y", 0.6499, 0.3779, 0.8904], ["O", 0.0503, 0.935, 0.734], ["O", 0.3206, 0.5608, 0.8573], ["O", 0.6582, 0.9986, 0.667], ["O", 0.1522, 0.5191, 0.6639], ["O", 0.5166, 0.9964, 0.961], ["O", 0.8328, 0.3206, 0.6706], ["Y", 0.1024, 0.66, 0.6381], ["O", 0.7221, 0.0241, 0.8538], ["Y", 0.9939, 0.6593, 0.9393], ["O", 0.1701, 0.3479, 0.6157], ["Y", 0.6707, 0.664, 0.9307], ["O", 0.3172, 0.6692, 0.6155], ["Y", 0.2513, 0.6759, 0.6973], ["O", 0.2134, 0.5849, 0.7388], ["O", 0.8218, 0.4544, 0.8544], ["Y", 0.2016, 0.0133, 0.8681], ["O", 0.6585, 0.1984, 0.7198], ["O", 0.8768, 0.5162, 0.7837], ["O", 0.8885, 0.1469, 0.9093], ["O", 0.5025, 0.5087, 0.9608], ["O", 0.7955, 0.8162, 0.6744], ["Y", 0.6746, 0.0058, 0.8106], ["Y", 0.0235, 0.3319, 0.9328], ["O", 0.0826, 0.3444, 0.8062], ["Y", 0.8766, 0.9994, 0.8795], ["O", 0.3691, 0.1809, 0.9628], ["Y", 0.6225, 0.8179, 0.7009], ["O", 0.657, 0.343, 0.6163], ["O", 0.5177, 0.5172, 0.618], ["O", 0.9552, 0.9335, 0.6148], ["O", 0.9804, 0.4794, 0.6135], ["O", 0.7679, 0.9886, 0.7275], ["O", 0.2366, 0.0422, 0.8185], ["O", 0.9868, 0.8686, 0.8768], ["Y", 0.3332, 0.5098, 0.6431], ["O", 0.6524, 0.4916, 0.6698], ["Y", 0.4812, 0.8424, 0.6404], ["Y", 0.932, 0.0147, 0.7546], ["O", 0.1651, 0.3137, 0.9627], ["O", 0.6567, 0.8229, 0.6186], ["O", 0.2906, 0.1396, 0.9065]]}, "definitions": "The barrier for holes is the channel's valence edge less the insulator's, and that for electrons is the insulator's conduction edge less the channel's. By our own rule, the glass's valence edge passes over one filled level for every 20 anions, which in oxides usually puts it 0.2 to 0.7 eV under the highest, and with nitrogen can put it further. Its conduction edge passes over up to as many empty levels that are spread over fewer than ten atoms.", "notes_on_the_results": {"known_limit": "Against 12 measured cases on GaN and SiC, ten of this method's conduction edges were within about 0.8 eV, as often high as low. MgO's was about 3 eV too low, and that of an oxide of Al and Ti 1.5 eV too high. So a change in the barrier for electrons between insulators was no better than predicting none. "}, "run_times": ["r²SCAN and HSE06 on the channel's crystal (4 atoms): 11 s on 16 vCPUs (Intel Xeon).", "melt, quench and vibrations of the glass with PET-MAD, 6 runs (100 atoms): 794 to 1,457 s each on 4 vCPUs (AMD EPYC, Intel Xeon).", "r²SCAN relaxation of the glass in the DFT code, 6 runs (100 atoms): 71 to 793 s each on 16 vCPUs (AMD EPYC, Intel Xeon).", "levels of the glass in the DFT code, once with HSE06 and twice with dielectric-dependent PBE0, 6 runs (100 atoms): 268 to 374 s each on 16 vCPUs (AMD EPYC, Intel Xeon).", "melt and quench of the insulator on the channel with PET-MAD, 10 runs (282 atoms): 665 to 1,709 s each on 16 vCPUs (AMD EPYC, Intel Xeon).", "r²SCAN relaxation of the stack in the DFT code, 10 runs (372 atoms): 448 to 939 s each on 16 vCPUs (AMD EPYC, Intel Xeon)."]}